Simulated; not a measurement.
{"formula": "Ba3Sr4Ag4", "space_group": "Immm", "property": "Bader charges", "method": {"name": "r²SCAN, with Bader's analysis of the density", "program": "our DFT code", "known_error": "In our tests on over 100 crystals, our DFT code's and VASP's mean charges of an element differed by 0.01 e in the median, and by about 0.3 e at most, in perchlorates, where our DFT code's match a calculation with all the electrons."}, "notes": ["Sites are numbered by element in the order of the structure's list, and are given only where an element's atoms differ by 0.05 e or more.", "A Bader charge is not an oxidation state: in a salt it's usually smaller, and in an alloy it also counts how the atoms share the space.", "Our own script averages the atoms' charges, and gives any maximum of the density on a bond between two like atoms of a non-metal or metalloid to those atoms.", "Electrons between the atoms, as in an electride, count as an atom's unless the density has a maximum there.", "The remaining notes are on the crystal's structure and ground state.", "r²SCAN can give a metal moments that are too large, or that the real one lacks, and can choose the wrong order."], "caution": "The crystal's structure or ground state is in some doubt; see the notes after the results.", "values": {"mean_charges_e": {"Ba": 1.02, "Sr": 1.01, "Ag": -1.78}, "charges_of_unlike_sites_e": {"Ba1": 0.97, "Ba2": 1.04, "Ag1": -1.47, "Ag2": -2.08}, "mean_basin_volumes_Å3": {"Ba": 36.0, "Sr": 29.6, "Ag": 52.0}}, "structure": {"cell": {"a": 4.473, "b": 10.184, "c": 19.076}, "sites": [["Ba", "2a", 0, 0, 0], ["Ba", "4j", 0.5, 0, 0.4001], ["Sr", "8l", 0, 0.3137, 0.3287], ["Ag", "4h", 0, 0.2091, 0.5], ["Ag", "4i", 0, 0, 0.2542]], "relaxed_in": "r²SCAN", "starting_structure": "a calculated one from the Alexandria database"}, "ground_state": {"method": "r²SCAN", "program": "our DFT code", "energy_above_hull_meV_per_atom": 60, "magnetic_order": "ferromagnetic", "kind_of_order_is_decided_in_this_method": false}, "notes_on_the_results": {"notes": ["The remaining notes are on the crystal's structure and ground state.", "The magnetic order is undecided, since no order with opposed spins was tried."]}, "run_times": {"this_property": ["Our DFT code, r²SCAN single point with Bader charges (11 atoms, 225 k-points, spin-polarised): 63 s on 16 vCPUs (AMD EPYC)."]}}